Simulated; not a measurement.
{"formula": "Ca2MgH6", "space_group": "P-3m1", "property": "relaxed structure and formation energy", "method": {"name": "r²SCAN", "program": "dft", "known_error": "On compounds other than oxides and halides in our tests, it missed measured formation enthalpies by 0.06 eV per atom and volumes by 1.6% on average. Its competing phases and elements may have used any of our builds. Put on one zero, their energies agreed within 0.13 meV per atom in nine of ten, but about one magnetic run in fifty ended in another state."}, "notes": ["A learned potential took the relaxation's first steps, and DFT finished it. No distortion of lower symmetry was looked for, except any that an order of spins or orbitals brings, so the crystal may be unstable against one.", "The hull is built from a list of measured and predicted phases of these elements, in the same method. Most of those were relaxed by a learned potential and then loosely by DFT, which in a few left the potential's cell as it was.", "The formation energy leaves out zero-point energy, which matters with so much hydrogen.", "The formation energy is relative to fcc Ca, hcp Mg and H₂ molecules.", "Our list of phases has no other structure of this formula, so none was compared.", "The gap in r²SCAN is typically 20 to 30% too narrow, by our tests."], "structure": {"cell": {"a": 5.281, "c": 3.854}, "sites": [["Ca", "2d", "1/3", "2/3", 0.2606], ["Mg", "1a", 0, 0, 0], ["H", "6i", 0.1826, 0.8174, 0.7582]], "relaxed_in": "r²SCAN", "before_relaxation": {"source": "a calculated one from the Alexandria database", "space_group": "P-3m1", "cell": {"a": 5.258, "c": 3.855}, "sites": [["Ca", "2d", "1/3", "2/3", 0.2599], ["Mg", "1a", 0, 0, 0], ["H", "6i", 0.1835, 0.8165, 0.7561]]}}, "values": {"formation_energy_eV_per_atom": -0.495, "energy_above_hull_meV_per_atom": 42, "cohesive_energy_eV_per_atom": 2.71, "band_gap_eV": 2.49, "gap_is_direct": false, "least_direct_gap_eV": 3.07, "density_g_per_cm3": 1.97, "volume_Å3_per_atom": 10.34, "magnetic_order": "none", "dimensions_of_bonding": 3, "is_polar": false, "nearest_neighbours_Å": {"Mg–H": 1.91, "Ca–H": 2.36}, "neighbours": {"Ca": "12 H (3 at 2.36, 3 at 2.38 and 6 at 2.65 Å) [CaH₁₂ anticuboctahedron]", "Mg": "6 H at 1.91 Å [MgH₆ octahedron, angles 82 to 98°]", "H": "1 Mg at 1.91 Å and 4 Ca (1 at 2.36, 1 at 2.38 and 2 at 2.65 Å)"}, "shortest_distances_of_other_pairs_Å": {"Ca–Mg": 3.21, "Ca–Ca": 3.56, "Mg–Mg": 3.85}, "lowest_mixture_of_other_formulas": [{"formula": "Ca19Mg8H54", "space_group": "Im-3", "share_of_atoms": 0.947, "formation_energy_eV_per_atom": -0.553, "structure_is_from": "the Materials Project"}, {"formula": "MgH2", "space_group": "P4_2/mnm", "share_of_atoms": 0.053, "formation_energy_eV_per_atom": -0.265, "structure_is_from": "the Materials Project"}], "energy_above_that_mixture_meV_per_atom": 42}, "notes_on_the_results": {"notes": ["Through its 12 H, Ca shares faces with 8 Ca and 3 Mg, and corners with 6 Ca and 3 Mg. Through its 6 H, Mg shares faces with 6 Ca, and corners with 6 Ca.", "The relaxed crystal is itself among the listed phases, one built by analogy.", "No moments survive from a start with parallel spins.", "The band gap is indirect, from K to a point near k = (0, 0.49, 0.34). The least direct gap lies at K. Here k is in the reciprocal axes of the conventional cell."]}, "run_times": {"relaxation_and_ground_state": ["The learned potential PET-MAD, first guess at the structure, which DFT may not use (9 atoms): 8 s on 4 vCPUs (Intel Xeon).", "r²SCAN single point, 2 runs (9 atoms): 4 s (150 k-points, spin-polarised) and 8 s (480 k-points) on 4 vCPUs.", "r²SCAN relaxation (9 atoms, 150 k-points, 6 steps): 11 s on 4 vCPUs (Intel Xeon).", "r²SCAN single point with band energies, 3 runs (9 atoms, 150 k-points): from 5 s (bands at 28 k-points) to 6 s (bands at 21 k-points) on 4 vCPUs (Intel Xeon), summing to 17 s.", "Together these used 3.2 vCPU-minutes."]}}